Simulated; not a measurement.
{"formula": "Mo2Te3Se", "space_group": "P-6m2", "property": "spin–orbit splittings at the band edges", "method": {"name": "r²SCAN with spin–orbit coupling", "program": "dft", "known_error": "In our tests on 11 semiconductors with no atom heavier than tellurium, r²SCAN's split-off energies were typically 5% under the measured ones (in Carrier and Wei, arXiv:cond-mat/0403409), while its gaps are usually too narrow, and its spin splittings have had only one test against measurement (Sakano et al., arXiv:1205.3005)."}, "notes": ["The bands, and so the gap, were made self-consistent with spin–orbit coupling, with no atom moved."], "caution": "The crystal's structure or ground state is in some doubt; see the notes after the results.", "values": {"r²SCAN_gap_without_the_coupling_eV": 0.3, "r²SCAN_gap_with_the_coupling_eV": 0.22, "valence_top_at": "K", "conduction_bottom_at": "K", "valence_spin_splitting_meV": 15, "conduction_spin_splitting_meV": 15}, "structure": {"cell": {"a": 3.479, "c": 27.843}, "sites": [["Mo", "1a", 0, 0, 0], ["Mo", "1b", 0, 0, 0.5], ["Mo", "2h", "1/3", "2/3", 0.2429], ["Te", "2g", 0, 0, 0.1776], ["Te", "2g", 0, 0, 0.3082], ["Te", "2h", "1/3", "2/3", 0.4347], ["Se", "2h", "1/3", "2/3", 0.0576]], "relaxed_in": "r²SCAN+rVV10", "starting_structure": "a calculated one from the Alexandria database"}, "ground_state": {"method": "r²SCAN+rVV10", "program": "dft", "energy_above_hull_meV_per_atom": 23, "magnetic_order": "none"}, "notes_on_the_results": {"notes": ["Without the coupling, the valence edge at K has three levels within 146 meV. With it, the second pair of levels there lies 42 meV lower than the first, and the third 259 meV lower. The closest fit to one threefold level has a split-off energy of 170 meV, with the reverse of the coupling's sign in p orbitals. That doesn't count as a value, since the fit misses one of the levels by 21 meV.", "Without the coupling, the conduction edge isn't a threefold level that lies clear of the other bands, so it gets no split-off energy.", "Spins at the valence edge: the band's two branches lie 15 meV apart, with their spins along [0 0 1]. The edge is a valley away from the k-points at which time reversal makes them meet, so it has no linear coefficient.", "Spins at the conduction edge: the band's two branches lie 15 meV apart, with their spins along [0 0 1]. The edge is a valley away from the k-points at which time reversal makes them meet, so it has no linear coefficient.", "The remaining notes are on the crystal's structure and ground state.", "The crystal's relaxation began in space group P3m1 with 12 atoms in the primitive cell, and ended within 0.03 Å of the higher symmetry of space group P-6m2.", "In r²SCAN+rVV10, a gap as narrow as this crystal's is often half the real one, or less."]}, "run_times": {"this_property": ["r²SCAN single point, 2 runs (12 atoms): 10 s (49 k-points) and 25 s (242 k-points) on 4 vCPUs (AMD EPYC).", "r²SCAN single point with band energies (12 atoms, 162 k-points, bands at 61 k-points): 16 s on 16 vCPUs (AMD EPYC).", "r²SCAN single point with band energies (12 atoms, 162 k-points, bands at 4 k-points): 17 s on 4 vCPUs (AMD EPYC).", "r²SCAN+SOC single point with band energies (12 atoms, 64 k-points, with a search for the band edges over many further k-points): 39 s on 16 vCPUs (AMD EPYC).", "Together these used 18 vCPU-minutes."]}}